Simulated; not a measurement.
{"title": "Diffusion of Be through TaC, by Ta vacancies", "series": ["Be in conducting carbides, on a metal's site", "Guests in TaC, on the Ta site"], "method": "Plane-wave PAW DFT in our DFT code, in a neutral periodic cell of the ideal crystal, of fixed size, at 0 K, with no zero-point energy or spin–orbit coupling. The learned potential PET-OMat-S 1.0 proposed starting structures, and gives none of the values. r²SCAN relaxed them with quicker settings: a 2×2×2 k-mesh, a smearing of 0.2 eV, coarser grids, larger cores for a host's late metals, and plane waves that fade out around 390 eV. r²SCAN's energies are single points at those structures, on a 5×5×5 mesh (interpolated from a coarser one) with that cutoff at 390 eV and a search for lower electronic and magnetic states, and are extrapolated from a smearing of 0.1 eV to none. PBEsol, RPBE and optB86b-vdW gave single points on the coarse mesh, with spin only where r²SCAN has moments and with those structures stretched to each one's own lattice, and take r²SCAN's correction for the mesh. Tantalum has 13 valence electrons.", "search": "The potential found 19 forms and tried 108 paths between them. r²SCAN then made 15 relaxations, screened the saddles that could matter by single points, and made 2 climbing-image elastic bands, from bent starts. No saddle's vibrations were calculated. The search allows one vacancy, within 5.7 Å of the guest, and at most one host atom on a wrong site, so it leaves out clusters of vacancies. This is diffusion through the perfect lattice, while in a real film grain boundaries are often much faster.", "definitions": "The migration barrier is the highest saddle of the lowest path found on which the guest can travel without end, over the defect's lowest form. The pair has to travel as a whole, so the vacancy must also get round the guest, or leave it and come back. A binding energy is positive where the two attract. The activation energies are the highest saddle over the lone guest on its site, with and without the cost of making the vacancy, and hold at low temperature while few guests are paired. But where a vacancy costs less than the binding energy, most guests on these sites are paired in equilibrium, so the one with equilibrium vacancies counts from the pair, and equals the migration barrier. Clusters aren't allowed for. A guest that prefers another sort of site has to pay that difference too. A removed host atom goes to a reservoir at either of two limits. Each is where the host meets that pure element (body-centred cubic Ta; diamond) or, if that comes first, where the other element's vacancies cost nothing. Each method has its own limits, which are named as in r²SCAN. These are outer bounds, which ignore antisites, the host's other compounds and any that the guest would form. A relaxation volume is by how much the defect would swell a free crystal, and directions are on the conventional cell's three axes.", "known_errors": "Against measurements, the main method's activation energies with equilibrium vacancies, taken at a pure element's chemical potential or midway between the two and not at these records' narrower limits, were 51% off on average (2.25 eV, and at worst 101% too high, for Mo in MoSi₂) for 10 cases in TiC, ZrC, NbC, NiAl, MoSi₂, TiSi₂, CoSi₂ and TiN, and 9 were too high. That misses our mark for the values. The other functionals erred alike. The cell's size and the search's limits explain a part. The rest, which wasn't tested, is probably that real samples are off stoichiometry, and diffuse by clusters of defects or along boundaries. So diffusion in a real film may be many decades faster. The barrier wasn't checked apart from the other terms. In tests, a final mesh 1.6 times as dense moved 9 barriers by 0.01 eV on average (0.4% of their size, and 0.03 eV at most), and 21 vacancies' formation energies by 0.03 eV on average (1.4% of their size, and 0.13 eV at most). Cells of twice the size moved 14 barriers by 0.09 eV on average (3.0% of their size, and 0.39 eV at most), and 12 vacancies' formation energies by 0.07 eV on average (2.3% of their size, and 0.29 eV at most). VASP in our DFT code's place moved 7 barriers by 0.01 eV on average (0.3% of their size, and 0.02 eV at most), and 4 vacancies' formation energies by 0.01 eV on average (0.3% of their size, and 0.02 eV at most). The search can miss a lower path or form. Of 53 routes that a test searched again, twice as hard and with other potentials, 4 ended with a saddle or a resting form over 0.1 eV lower, and 2 with one that much higher, by up to 23% of the barrier. Binding energies are less sure in proportion. The denser mesh moved 7 of them by 0.03 eV on average (9% of their size, and 0.06 eV at most), and the larger cells moved 10 by 0.04 eV (10%, and 0.14 eV at most).", "doubts": ["Some of these results are doubtful; see the notes after them."], "host": {"name": "TaC", "structure": "rock salt", "space_group": "Fm-3m (225)", "r²SCAN lattice constants, Å": [4.462, 4.462, 4.462], "r²SCAN bulk modulus, GPa": 336, "supercell": "128 sites, at least 12.62 Å from their images", "formation energy, eV per atom": {"r²SCAN": -0.74, "PBEsol": -0.68, "RPBE": -0.65, "optB86b-vdW": -0.7}, "r²SCAN mean Bader charges, e": {"Ta": 2.01, "C": -2.01}, "r²SCAN chemical potentials, in eV from the pure elements'": {"Ta-rich (where C vacancies cost nothing)": {"Ta": -0.85, "C": -0.63}, "C-rich": {"Ta": -1.48, "C": 0.0}}}, "values": {"migration barrier, eV": {"r²SCAN": 4.13, "PBEsol": 4.32, "RPBE": 3.96, "optB86b-vdW": 4.17}, "vacancy's formation energy, eV": {"against pure Ta": {"r²SCAN": 3.47, "PBEsol": 4.17, "RPBE": 3.37, "optB86b-vdW": 3.87}, "Ta-rich (where C vacancies cost nothing)": {"r²SCAN": 2.62, "PBEsol": 3.23, "RPBE": 2.48, "optB86b-vdW": 3.07}, "C-rich": {"r²SCAN": 1.99, "PBEsol": 2.81, "RPBE": 2.07, "optB86b-vdW": 2.47}}, "activation energy with equilibrium vacancies, eV": {"Ta-rich (where C vacancies cost nothing)": {"r²SCAN": 6.85, "PBEsol": 7.64, "RPBE": 6.53, "optB86b-vdW": 7.32}, "C-rich": {"r²SCAN": 6.22, "PBEsol": 7.21, "RPBE": 6.12, "optB86b-vdW": 6.73}}, "binding energy of the lowest pair, eV": {"r²SCAN": -0.1, "PBEsol": -0.08, "RPBE": -0.09, "optB86b-vdW": -0.08}, "activation energy at a fixed concentration of vacancies, eV": {"r²SCAN": 4.22, "PBEsol": 4.4, "RPBE": 4.05, "optB86b-vdW": 4.25}, "r²SCAN binding energy of a pair 5.46 Å apart, eV": -0.1, "the path's highest hop that moves the guest": {"in which": "an atom of Ta moves 3.02 Å", "its top over the lowest pair, eV": {"r²SCAN": 4.13, "PBEsol": 4.32, "RPBE": 3.96, "optB86b-vdW": 4.17}}, "directions": "That barrier is for travel in all three dimensions.", "agreement": "r²SCAN, PBEsol, RPBE and optB86b-vdW put the migration barrier from 3.96 to 4.32 eV, a spread of 9% of r²SCAN's value."}, "rates": {"about": "Each is log₁₀ of a rate in s⁻¹, as ν exp(−E/kT) with that functional's energy. ν is 3.4 THz, the frequency in a sine-shaped well of the limiting hop's r²SCAN height, length and mass. That leaves out the entropy and the number of equivalent hops, which can add two or more decades, and an error of 0.1 eV is 0.75 decades at 400 °C.", "one pair's passages over the highest saddle": {"100 °C": {"r²SCAN": -43.2, "PBEsol": -45.8, "RPBE": -41.0, "optB86b-vdW": -43.8}, "400 °C": {"r²SCAN": -18.4, "PBEsol": -19.8, "RPBE": -17.1, "optB86b-vdW": -18.7}, "800 °C": {"r²SCAN": -6.9, "PBEsol": -7.7, "RPBE": -6.1, "optB86b-vdW": -7.0}}}, "the lowest form, in r²SCAN": {"form": "The guest is on a site of Ta, 0.69 Å from its centre. Empty site: Ta (4.8 Å from the guest).", "guest's nearest atoms' distances, Å": {"C": [1.86, 1.86, 1.87]}, "guest's Bader charge, e": 1.71, "guest's Bader volume, Å³": 2.0, "guest's moment, μB": 0.0, "relaxation volume, Å³": -4.5, "atoms around the guest (x y z from it, Å)": "C 1.79 -0.38 -0.37; C -0.38 1.79 -0.37; C -0.38 -0.38 1.79; Ta 1.85 1.85 -0.44; Ta 1.84 -0.35 1.90; Ta -0.35 1.85 1.90; C -0.40 -0.40 -2.65; C -0.40 -2.66 -0.40; C -2.66 -0.40 -0.40; C 1.84 1.84 1.80; Ta 1.77 -0.39 -2.62; Ta -0.39 1.77 -2.62; Ta 1.78 -2.62 -0.40; Ta -2.62 1.78 -0.40; Ta -0.39 -2.62 1.80; Ta -2.62 -0.39 1.80"}, "the highest saddle, in r²SCAN": {"on a hop in which": "an atom of Ta moves 3.02 Å", "that atom's nearest atoms' distances, Å": {"C": [1.95, 2.05, 2.09, 2.15]}, "guest's nearest atoms' distances, Å": {"C": [1.8, 1.86, 2.01]}, "guest's Bader charge, e": 1.67, "guest's Bader volume, Å³": 1.9, "guest's moment, μB": 0.0, "relaxation volume, Å³": 1.6, "atoms around the guest (x y z from it, Å)": "C 0.23 0.40 -1.74; C 0.23 -1.79 0.46; C -1.91 0.40 0.47; C 2.32 0.53 0.52; Ta 0.25 -1.86 -1.79; Ta -2.00 0.42 -1.76; Ta -1.97 -1.79 0.48; C 0.31 2.66 0.44; Ta 1.09 1.51 1.99; C 0.02 0.17 2.93; Ta 2.48 0.42 -1.73; Ta 2.44 -1.77 0.56; Ta 0.23 2.68 -1.76; C -1.99 -1.82 -1.77; Ta -1.93 2.60 0.56; Ta 0.28 -1.85 2.72; Ta -2.02 0.45 2.71"}, "path": {"about": "Energies here are r²SCAN's with the quicker settings, over form A, which is the lowest with the final ones. These hops can be repeated without end, and each round advances the guest by 1.58 Å along [1 1 0] on average.", "forms": {"A": {"energy, eV": 0.0, "form": "The guest is on a site of Ta, 0.69 Å from its centre. Empty site: Ta (4.8 Å from the guest)."}, "B": {"energy, eV": 0.09, "form": "The guest lies off the sites, 1.02 Å from the nearest. Empty sites: Ta (1.0 Å from the guest), Ta (2.1 Å from the guest)."}}, "hops": [{"from": "B", "to": "B", "in which": "an atom of Ta moves 3.02 Å", "top, eV": 4.01}, {"from": "B", "to": "B", "in which": "the guest moves 1.11 Å", "top, eV": 0.15}]}, "notes_on_the_results": {"doubts": ["With the final settings the lowest pair has forces of up to 0.26 eV/Å, so its energy may be a little high."]}, "run_times": ["r²SCAN relaxation of the perfect supercell, in our DFT code (128 atoms): 65 s on 16 vCPUs (AMD EPYC).", "r²SCAN single points at the full cutoff, on the fine mesh with a search for lower electronic states, and on the coarse mesh, in our DFT code, 2 runs (127 to 128 atoms): 639 to 924 s each on 16 vCPUs (AMD EPYC).", "single points in PBEsol, RPBE, optB86b-vdW, in our DFT code, 2 runs (127 to 128 atoms): 100 to 162 s each on 8 vCPUs (AMD EPYC).", "relaxations of a reference crystal or molecule in each functional, in our DFT code, 8 runs (1 to 8 atoms): 4 to 12 s each on 8 vCPUs (AMD EPYC).", "a search for forms and paths with the learned potential PET-OMat-S 1.0, which only proposes structures (127 atoms): 2,127 s on 8 vCPUs (Intel Xeon).", "a stretch of the search for the lowest path, which is many r²SCAN relaxations and elastic bands, in our DFT code (127 atoms): 162 s on one H100.", "r²SCAN single points at the full cutoff, on the fine mesh with a search for lower electronic states, and on the coarse mesh, in our DFT code, 4 runs (127 to 128 atoms): 30 to 43 s each on one H100.", "single points in PBEsol, RPBE, optB86b-vdW, in our DFT code, 2 runs (127 to 128 atoms): 13 to 17 s each on one H100.", "a search for single sites' forms with the learned potential PET-OMat-S 1.0, which only proposes structures, 2 runs (127 to 128 atoms): 103 to 352 s each on 4 vCPUs (AMD EPYC, Intel Xeon).", "r²SCAN relaxations of one site, in our DFT code, 2 runs (127 to 128 atoms): 114 to 320 s each on 8 vCPUs (AMD EPYC, AMD EPYC 9755)."]}